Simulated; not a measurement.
{"material": "amorphous Al₂Ti₂O₇ on monolayer WS₂", "family": "amorphous insulators on monolayer channels", "design": {"channel": "WS2", "host": "Ti", "guest": "Al", "share": 0.5, "nitrogen": 0}, "what": "one periodic stack of amorphous Al₂Ti₂O₇ and monolayer WS₂, with two interfaces", "formula": "Al22Ti22W12H8O81S24", "method": "A stack is periodic, with one perfect trigonal prismatic sheet of 12 formula units between the two faces of a film of the insulator. The film was melted and quenched alone by the learned potential PET-MAD, with every mass set to 25 u, and four hydrogens on each face, which extra anions balance (two H₂O in an oxide). Restraints kept it within 21 Å, the anions apart, and each hydrogen on an anion near its face. That potential, with D3's dispersion, laid the sheet on the film and set the stack's height. Then r²SCAN+rVV10 relaxed its atoms for up to about eight steps at Γ, and r²SCAN at one other k-point lined up the sheet and the film's middle by the potentials at their atoms. The insulator's edges are medians over 6 cells of the glass alone, which PET-MAD quenched and r²SCAN relaxed. They are from PBE0 with 1/ε∞ of exact exchange, in one snapshot of PET-MAD's zero-point and 300 K vibrations. The sheet is cut from the 2H crystal, as r²SCAN+rVV10 relaxes that. Its edges are the free sheet's in HSE06, each moved as spin–orbit coupling moves r²SCAN's. The code is our DFT code, but for the crystal, the spin–orbit shifts and the glass's ε∞, which are VASP's.", "check_against_measurements": {"summary": "This method failed its check, against 20 barriers for holes by photoemission on MoS₂ and WS₂ of one or more layers. A change of insulator was 1.31 eV off (root mean square), where 0.5 was allowed and predicting no change gives 1.28. The values were 1.0 eV off, and the worst, one each of TiO₂ and ZnO, 2.5 eV. Three changes of channel on silica were 0.95 eV off, against 0.57. Six conduction edges by internal photoemission were from 0.4 eV too low to 1.4 eV too high. These figures are from before hydrogen was tethered to the anions in the melt. The channel's gap, which the barrier for electrons subtracts, is unchecked, as are the density, the permittivity and the bonds.", "properties": {}}, "caveats": ["The barriers rest on the dipoles of the film's faces, which the potential and the assumed amount of hydrogen set, and the standard errors leave that out. The potential feels no long-range field, and nothing keeps a film unpolarised. So a stack's barriers are for the film's middle, between faces whose own can differ by 2 eV. An insulator that is grown on a sheet may meet it quite differently, and its screening of the sheet's gap isn't included.", "A stack has a gap if r²SCAN gives it over 0.3 eV at its one k-point. The others are averaged in, and the mean is unsound if they are the majority.", "By our own rule, a cell is partly crystallised if its cations' strongest Bragg peak is over half a perfect crystal's. Glassy ones have 0.15 to 0.4 of it, and some lie between.", "The hybrid's gaps of these glasses can miss those of real films by about 2 eV either way. Silica's is 9.9 eV against a measured 8.9 (Afanas'ev and Stesmans, 2000).", "The quick quench leaves defects in some films, such as molecules of water, or silicon with under four anions."], "against_photoemission": "This very pair wasn't compared. In the check's Al₂O₃ on monolayer WS₂, the barrier for holes is 0.32 eV above one group's measured value. This design may miss by another amount.", "this_stack": {"electron_barrier_ev": 0.819, "hole_barrier_ev": 2.661, "r2scan_gap_at_one_k_point_ev": 1.921}, "mean_of_all_stacks": {"electron_barrier_ev": 0.71, "hole_barrier_ev": 2.771, "percent_with_a_gap": 100.0}, "partly_crystallised": false, "strongest_bragg_peak_of_the_cations": 0.235, "closest_pair_across_without_hydrogen": {"atoms": "S–O", "angstrom": 2.76}, "hydrogens_on_no_anion": 0, "oxygens_with_two_or_more_hydrogens": 1, "quench_ps": 14.7, "structure_from_learned_potential": {"lattice_angstrom": [[10.97, 0.0, 0.0], [-5.485, 9.5, 0.0], [0.0, 0.0, 22.845]], "sites_fractional": [["W", 0.1449, 0.6438, 0.0672], ["S", 0.8115, 0.3085, 0.0009], ["S", 0.8126, 0.3113, 0.1361], ["W", 0.311, 0.9774, 0.0677], ["S", 0.9777, 0.6446, 0.9988], ["S", 0.9786, 0.6455, 0.1348], ["W", 0.1451, 0.1444, 0.0685], ["S", 0.8111, 0.812, 0.0002], ["S", 0.8116, 0.8105, 0.1365], ["W", 0.3117, 0.4782, 0.068], ["S", 0.9781, 0.1437, 0.0008], ["S", 0.9787, 0.1443, 0.1372], ["W", 0.4777, 0.8109, 0.0688], ["S", 0.1444, 0.4764, 0.9993], ["S", 0.1456, 0.4789, 0.1366], ["W", 0.4782, 0.3108, 0.0674], ["S", 0.1447, 0.9783, 0.9994], ["S", 0.1451, 0.9775, 0.1361], ["W", 0.6448, 0.6441, 0.0682], ["S", 0.311, 0.3108, 0.9996], ["S", 0.3125, 0.3116, 0.1362], ["W", 0.8112, 0.9778, 0.069], ["S", 0.4792, 0.6456, 0.9999], ["S", 0.4786, 0.6444, 0.1368], ["W", 0.6437, 0.1433, 0.069], ["S", 0.3125, 0.8115, 0.9993], ["S", 0.3102, 0.8108, 0.1362], ["W", 0.8117, 0.4776, 0.0675], ["S", 0.4788, 0.1439, 0.9997], ["S", 0.4767, 0.1444, 0.1364], ["W", 0.9783, 0.8117, 0.0676], ["S", 0.6455, 0.4782, 0.9992], ["S", 0.6444, 0.4765, 0.1355], ["W", 0.98, 0.3112, 0.0687], ["S", 0.6441, 0.9777, 0.0015], ["S", 0.6443, 0.9775, 0.1377], ["O", 0.7444, 0.7392, 0.5867], ["O", 0.2582, 0.4725, 0.6016], ["O", 0.6396, 0.4633, 0.7213], ["Al", 0.9927, 0.7767, 0.8109], ["O", 0.1008, 0.1094, 0.692], ["Al", 0.9497, 0.3236, 0.7389], ["O", 0.4647, 0.0018, 0.6137], ["O", 0.5311, 0.7869, 0.3146], ["O", 0.415, 0.498, 0.3275], ["Al", 0.5179, 0.0025, 0.7831], ["O", 0.9579, 0.7186, 0.3297], ["O", 0.4014, 0.9057, 0.8501], ["O", 0.7763, 0.6229, 0.253], ["O", 0.6057, 0.9306, 0.7368], ["O", 0.0878, 0.9207, 0.7614], ["O", 0.2946, 0.594, 0.8342], ["Ti", 0.8098, 0.5135, 0.3031], ["O", 0.6716, 0.3292, 0.2554], ["Ti", 0.8262, 0.5169, 0.7068], ["Ti", 0.7866, 0.685, 0.5229], ["Al", 0.8768, 0.793, 0.2823], ["Ti", 0.1, 0.2557, 0.4217], ["Al", 0.6971, 0.9095, 0.3429], ["O", 0.9586, 0.4987, 0.2537], ["Ti", 0.9535, 0.0966, 0.6446], ["O", 0.0116, 0.4702, 0.691], ["O", 0.681, 0.7355, 0.4699], ["Ti", 0.6557, 0.6375, 0.7668], ["O", 0.955, 0.8401, 0.8729], ["O", 0.839, 0.6411, 0.7755], ["Ti", 0.4528, 0.368, 0.3623], ["Ti", 0.7179, 0.1321, 0.4646], ["O", 0.4317, 0.6485, 0.5188], ["O", 0.5744, 0.3129, 0.8259], ["O", 0.9515, 0.7006, 0.6743], ["Al", 0.6925, 0.4417, 0.4409], ["O", 0.5141, 0.7743, 0.6245], ["O", 0.1851, 0.909, 0.5404], ["O", 0.7189, 0.2072, 0.5478], ["O", 0.1864, 0.8684, 0.2677], ["O", 0.0411, 0.2317, 0.5938], ["Ti", 0.441, 0.7537, 0.7027], ["O", 0.6721, 0.9525, 0.4141], ["O", 0.6692, 0.1197, 0.8242], ["Al", 0.7911, 0.9794, 0.7514], ["O", 0.7879, 0.99, 0.9038], ["O", 0.7903, 0.0492, 0.2957], ["O", 0.3523, 0.8237, 0.752], ["O", 0.8007, 0.8225, 0.3478], ["O", 0.9506, 0.8637, 0.485], ["O", 0.2034, 0.6258, 0.3142], ["Al", 0.2824, 0.8596, 0.5914], ["O", 0.484, 0.4972, 0.7932], ["Al", 0.9625, 0.4143, 0.4233], ["O", 0.8193, 0.6246, 0.4342], ["O", 0.1036, 0.3971, 0.3787], ["O", 0.907, 0.2261, 0.4464], ["Ti", 0.0984, 0.7402, 0.4905], ["Al", 0.0473, 0.44, 0.3069], ["O", 0.7461, 0.4252, 0.626], ["O", 0.7242, 0.8126, 0.8042], ["O", 0.3706, 0.317, 0.5462], ["O", 0.2847, 0.2468, 0.7834], ["O", 0.3344, 0.0831, 0.4519], ["O", 0.9085, 0.4399, 0.3527], ["O", 0.1849, 0.4083, 0.489], ["Al", 0.631, 0.0365, 0.5837], ["O", 0.0488, 0.2974, 0.2704], ["Ti", 0.5626, 0.7973, 0.4679], ["Ti", 0.5347, 0.3838, 0.5975], ["O", 0.5992, 0.9566, 0.5134], ["O", 0.5094, 0.3531, 0.4407], ["Al", 0.4015, 0.0771, 0.6695], ["O", 0.1016, 0.8178, 0.4135], ["Al", 0.8593, 0.9201, 0.8567], ["Al", 0.7297, 0.2989, 0.8259], ["Ti", 0.4242, 0.0813, 0.389], ["Al", 0.0793, 0.9883, 0.5334], ["O", 0.227, 0.9423, 0.6531], ["Ti", 0.2848, 0.4615, 0.785], ["Ti", 0.3794, 0.6408, 0.3409], ["O", 0.3191, 0.5664, 0.7172], ["O", 0.2571, 0.7175, 0.6402], ["Ti", 0.4785, 0.3081, 0.7652], ["Ti", 0.826, 0.4209, 0.5554], ["O", 0.9864, 0.9632, 0.2564], ["Al", 0.1125, 0.1013, 0.7678], ["O", 0.2845, 0.2975, 0.4089], ["Ti", 0.1688, 0.7783, 0.3354], ["O", 0.4622, 0.1124, 0.7429], ["O", 0.4092, 0.1982, 0.3335], ["O", 0.0968, 0.5822, 0.4511], ["O", 0.947, 0.0518, 0.801], ["O", 0.5963, 0.7007, 0.7064], ["O", 0.0234, 0.1098, 0.3689], ["Ti", 0.0418, 0.8931, 0.6759], ["Al", 0.4342, 0.6064, 0.5911], ["O", 0.0043, 0.9647, 0.6027], ["O", 0.0979, 0.3486, 0.778], ["Al", 0.1971, 0.3185, 0.5515], ["Ti", 0.9149, 0.7939, 0.406], ["Al", 0.2601, 0.5956, 0.4825], ["Ti", 0.1362, 0.5311, 0.6321], ["O", 0.2542, 0.7376, 0.5264], ["O", 0.8092, 0.3845, 0.4655], ["O", 0.0025, 0.4664, 0.5741], ["O", 0.8718, 0.4217, 0.8683], ["O", 0.3884, 0.6825, 0.4196], ["O", 0.6642, 0.4526, 0.3574], ["O", 0.52, 0.523, 0.6204], ["O", 0.3433, 0.8995, 0.3628], ["Ti", 0.9745, 0.1144, 0.2914], ["Al", 0.2755, 0.7385, 0.8188], ["O", 0.8748, 0.153, 0.7101], ["Al", 0.3376, 0.2392, 0.4743], ["O", 0.1449, 0.1559, 0.5002], ["O", 0.7537, 0.9976, 0.615], ["O", 0.9379, 0.6416, 0.5359], ["O", 0.4462, 0.2489, 0.6531], ["O", 0.6078, 0.1547, 0.4134], ["O", 0.8165, 0.3675, 0.7573], ["O", 0.8468, 0.9002, 0.6934], ["O", 0.6743, 0.4767, 0.5263], ["Al", 0.6993, 0.8206, 0.6433], ["O", 0.0935, 0.6886, 0.8282], ["H", 0.6339, 0.3556, 0.2223], ["H", 0.7196, 0.2836, 0.2385], ["H", 0.9943, 0.5474, 0.2172], ["H", 0.1452, 0.9276, 0.2592], ["H", 0.879, 0.4034, 0.9089], ["H", 0.749, 0.0401, 0.8827], ["H", 0.4348, 0.933, 0.8894], ["H", 0.0271, 0.5928, 0.8436]]}, "structure_after_r2scan": {"lattice_angstrom": [[10.97, 0.0, 0.0], [-5.485, 9.5, 0.0], [0.0, 0.0, 22.845]], "sites_fractional": [["W", 0.1304, 0.6323, 0.0669], ["S", 0.7964, 0.2969, 0.0], ["S", 0.7967, 0.2987, 0.1357], ["W", 0.2965, 0.9655, 0.0676], ["S", 0.9631, 0.6331, 0.9983], ["S", 0.9638, 0.634, 0.1346], ["W", 0.1307, 0.1327, 0.0684], ["S", 0.7962, 0.8002, 0.9994], ["S", 0.7967, 0.7993, 0.1363], ["W", 0.2972, 0.466, 0.0678], ["S", 0.9646, 0.1328, 0.0001], ["S", 0.9638, 0.1325, 0.1373], ["W", 0.4632, 0.7986, 0.0684], ["S", 0.1302, 0.4649, 0.9987], ["S", 0.1315, 0.467, 0.1364], ["W", 0.4635, 0.2991, 0.0674], ["S", 0.1307, 0.9671, 0.9988], ["S", 0.1308, 0.9655, 0.1362], ["W", 0.6301, 0.6321, 0.0679], ["S", 0.2965, 0.2989, 0.9991], ["S", 0.2977, 0.2998, 0.1367], ["W", 0.7965, 0.9664, 0.0683], ["S", 0.4639, 0.6328, 0.9991], ["S", 0.4636, 0.6319, 0.1369], ["W", 0.6284, 0.1307, 0.0683], ["S", 0.2976, 0.7992, 0.9987], ["S", 0.2957, 0.7983, 0.1364], ["W", 0.7962, 0.4658, 0.0673], ["S", 0.4635, 0.1319, 0.9989], ["S", 0.4623, 0.1323, 0.1367], ["W", 0.9638, 0.8006, 0.0672], ["S", 0.6299, 0.4658, 0.9985], ["S", 0.6296, 0.4648, 0.1362], ["W", 0.9651, 0.2991, 0.0684], ["S", 0.6287, 0.9651, 0.0002], ["S", 0.6293, 0.9651, 0.1374], ["O", 0.745, 0.7438, 0.5852], ["O", 0.2601, 0.4769, 0.6017], ["O", 0.6444, 0.4609, 0.7225], ["Al", 0.0011, 0.7794, 0.8106], ["O", 0.1076, 0.1136, 0.6921], ["Al", 0.9535, 0.33, 0.7387], ["O", 0.467, 0.002, 0.613], ["O", 0.533, 0.7913, 0.3146], ["O", 0.4153, 0.5015, 0.3267], ["Al", 0.5268, 0.0088, 0.7836], ["O", 0.962, 0.7237, 0.3295], ["O", 0.4089, 0.9111, 0.8491], ["O", 0.7797, 0.6262, 0.2534], ["O", 0.6179, 0.9349, 0.7401], ["O", 0.0937, 0.9237, 0.7605], ["O", 0.3077, 0.6006, 0.8348], ["Ti", 0.8115, 0.5136, 0.3012], ["O", 0.6856, 0.3195, 0.261], ["Ti", 0.8328, 0.5181, 0.7041], ["Ti", 0.7873, 0.6869, 0.5217], ["Al", 0.8798, 0.7966, 0.2822], ["Ti", 0.1022, 0.2585, 0.4216], ["Al", 0.6987, 0.9129, 0.343], ["O", 0.9579, 0.4976, 0.2523], ["Ti", 0.9591, 0.1024, 0.6454], ["O", 0.003, 0.4697, 0.6875], ["O", 0.6771, 0.7292, 0.4681], ["Ti", 0.6688, 0.6401, 0.7688], ["O", 0.9659, 0.8449, 0.8725], ["O", 0.8471, 0.6422, 0.7762], ["Ti", 0.4544, 0.3726, 0.3613], ["Ti", 0.7196, 0.1295, 0.4636], ["O", 0.4347, 0.655, 0.521], ["O", 0.5804, 0.3159, 0.8293], ["O", 0.9512, 0.7042, 0.6737], ["Al", 0.6953, 0.4459, 0.4374], ["O", 0.5148, 0.775, 0.6289], ["O", 0.183, 0.9109, 0.5395], ["O", 0.719, 0.2088, 0.5462], ["O", 0.1959, 0.8858, 0.2716], ["O", 0.0457, 0.2381, 0.5942], ["Ti", 0.4615, 0.756, 0.7085], ["O", 0.6758, 0.9549, 0.4148], ["O", 0.6768, 0.1255, 0.8253], ["Al", 0.8031, 0.9854, 0.7529], ["O", 0.7892, 0.9879, 0.9034], ["O", 0.7916, 0.0556, 0.2972], ["O", 0.3617, 0.8245, 0.751], ["O", 0.8018, 0.8254, 0.3471], ["O", 0.9481, 0.8702, 0.4835], ["O", 0.2044, 0.6306, 0.3145], ["Al", 0.2827, 0.8639, 0.5898], ["O", 0.495, 0.5011, 0.7949], ["Al", 0.9662, 0.4186, 0.4236], ["O", 0.8228, 0.6292, 0.4332], ["O", 0.1049, 0.4001, 0.3791], ["O", 0.9099, 0.2304, 0.4474], ["Ti", 0.1016, 0.7438, 0.4892], ["Al", 0.0493, 0.4446, 0.3069], ["O", 0.7493, 0.4301, 0.6248], ["O", 0.7367, 0.8162, 0.8044], ["O", 0.3735, 0.3247, 0.5451], ["O", 0.2904, 0.2534, 0.7838], ["O", 0.3425, 0.0913, 0.4529], ["O", 0.9139, 0.4486, 0.3534], ["O", 0.1913, 0.4141, 0.4882], ["Al", 0.6342, 0.04, 0.5835], ["O", 0.0529, 0.3022, 0.2712], ["Ti", 0.5634, 0.7971, 0.4682], ["Ti", 0.5384, 0.3885, 0.5967], ["O", 0.6043, 0.9582, 0.5138], ["O", 0.5122, 0.3645, 0.4399], ["Al", 0.4071, 0.0793, 0.6694], ["O", 0.1059, 0.8252, 0.4136], ["Al", 0.8689, 0.9242, 0.8578], ["Al", 0.7376, 0.3047, 0.8275], ["Ti", 0.4289, 0.0856, 0.3894], ["Al", 0.0785, 0.9916, 0.5325], ["O", 0.2317, 0.9473, 0.6525], ["Ti", 0.292, 0.4639, 0.7864], ["Ti", 0.3807, 0.6449, 0.3401], ["O", 0.3337, 0.5692, 0.7188], ["O", 0.237, 0.7114, 0.6338], ["Ti", 0.4882, 0.3162, 0.7684], ["Ti", 0.8244, 0.4213, 0.5524], ["O", 0.9874, 0.967, 0.2568], ["Al", 0.1215, 0.105, 0.7681], ["O", 0.2846, 0.2959, 0.4069], ["Ti", 0.1729, 0.7856, 0.3367], ["O", 0.4706, 0.1167, 0.7424], ["O", 0.4205, 0.2039, 0.3329], ["O", 0.1014, 0.5866, 0.4507], ["O", 0.9574, 0.0579, 0.8022], ["O", 0.6128, 0.7044, 0.707], ["O", 0.0237, 0.1129, 0.369], ["Ti", 0.0472, 0.8982, 0.6754], ["Al", 0.4359, 0.6093, 0.5933], ["O", 0.0077, 0.9702, 0.6024], ["O", 0.1047, 0.3621, 0.7767], ["Al", 0.2007, 0.3239, 0.5514], ["Ti", 0.9171, 0.7985, 0.4051], ["Al", 0.2649, 0.6013, 0.4819], ["Ti", 0.1288, 0.5282, 0.6275], ["O", 0.2628, 0.749, 0.5224], ["O", 0.813, 0.3927, 0.4646], ["O", 0.0019, 0.4642, 0.5676], ["O", 0.8823, 0.4285, 0.8686], ["O", 0.392, 0.684, 0.4195], ["O", 0.6653, 0.4532, 0.3559], ["O", 0.5211, 0.5249, 0.6221], ["O", 0.3484, 0.9024, 0.3653], ["Ti", 0.9751, 0.1186, 0.2913], ["Al", 0.2848, 0.7427, 0.8186], ["O", 0.8825, 0.1583, 0.7112], ["Al", 0.3415, 0.2461, 0.4735], ["O", 0.147, 0.1604, 0.4998], ["O", 0.7567, 0.0019, 0.6159], ["O", 0.9399, 0.6467, 0.5348], ["O", 0.4513, 0.2486, 0.649], ["O", 0.6134, 0.1607, 0.4133], ["O", 0.8201, 0.3707, 0.7583], ["O", 0.8552, 0.9079, 0.6933], ["O", 0.6759, 0.4795, 0.5255], ["Al", 0.7073, 0.8262, 0.6434], ["O", 0.1029, 0.6922, 0.8268], ["H", 0.5828, 0.2625, 0.2633], ["H", 0.7225, 0.2996, 0.2257], ["H", 0.9936, 0.5488, 0.2162], ["H", 0.1447, 0.9336, 0.2593], ["H", 0.8889, 0.4134, 0.9095], ["H", 0.7527, 0.0409, 0.8831], ["H", 0.4418, 0.9405, 0.8884], ["H", 0.0368, 0.5966, 0.8427]]}, "definitions": "The barrier for holes is the channel's valence edge less the insulator's, and that for electrons is the insulator's conduction edge less the channel's. By our own rule, the glass's valence edge passes over one filled level for every 20 anions, which in oxides usually puts it 0.2 to 0.7 eV under the highest, and with nitrogen can put it further. Its conduction edge passes over up to as many empty levels that are spread over fewer than ten atoms.", "run_times": ["r²SCAN and HSE06 on the channel in our DFT code, 2 runs (3 to 12 atoms): 22 to 28 s each on 16 vCPUs (AMD EPYC, Intel Xeon).", "melt, quench and vibrations of the glass with PET-MAD, 6 runs (110 atoms): 818 to 1,363 s each on 4 vCPUs (Intel Xeon).", "r²SCAN relaxation of the glass in our DFT code, 6 runs (110 atoms): 114 to 442 s each on 16 vCPUs (AMD EPYC, Intel Xeon).", "levels of the glass in our DFT code, once with HSE06 and twice with dielectric-dependent PBE0, 6 runs (110 atoms): 258 to 387 s each on 16 vCPUs (AMD EPYC, Intel Xeon).", "melt and quench of the film with PET-MAD, 16 runs (133 atoms): 1,042 to 1,941 s each on 4 vCPUs (Intel Xeon).", "relaxation of the sheet on the film with PET-MAD and D3, 16 runs (169 atoms): 486 to 918 s each on 4 vCPUs (AMD EPYC).", "r²SCAN+rVV10 relaxation of the stack in our DFT code, 16 runs (169 atoms): 56 to 456 s each on 16 vCPUs (AMD EPYC, Intel Xeon)."]}